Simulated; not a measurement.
{"defect": "a vacancy of O", "place": "2.7 Å into the amorphous SiO₂ from interface 1, the Si face, (0001), of 4H-SiC under SiO₂", "stack": "SiO₂ on the polar faces of 4H-SiC (model 3)", "series": ["the O vacancy in a stack of SiO₂ on the polar faces of 4H-SiC (model 3), by its depth at interface 1, the Si face, (0001), of 4H-SiC under SiO₂"], "model": "The clean cell has 280 atoms and is 11.1 × 11.1 Å in the plane. It repeats 15 Å of 4H-SiC and 12 Å of amorphous SiO₂, with no vacuum. In the plane the 4H-SiC has r²SCAN's lattice constant (a = 3.078 Å). The film is one small, fully bonded network of about 2.2 g/cm³, which stands in for the glass. Interface 1 has 11 Si–O bonds to the film, with one C adatom on a hollow between three Si (the H3 site). Interface 2 has six C–Si and three C–O bonds to the film. The cell is one of 48 networks that were annealed by switching bonds under a model of springs, with eight H atoms on chosen sorts of site. The learned potential PET-MAD relaxed the lowest, and r²SCAN chose among eight for a low energy, a clean gap, a small field in the channel and a usual density. The cell was aged until 47 anneals and pushes with PET-MAD proposed nothing that r²SCAN put 0.01 eV lower. r²SCAN then relaxed its atoms and its period. A real interface has many local structures, and this is only one.", "method": "Plane-wave PAW DFT in our DFT code, with waves that fade out about a cutoff of 510 eV and end at 561, the one k-point (¼, ¼, ¼) and 0.01 eV of Gaussian smearing. The meta-GGA r²SCAN and the screened hybrid HSE06 each relaxed all the atoms, at a fixed lattice. The learned potential PET-MAD, which knows no charge, relaxed 48 starts near this site and proposed 14 forms. Rough neutral single points, and then the relaxed states' orbitals, suggested which charges could be stable with the Fermi level between about -1.6 and 4.7 eV on HSE06's scale below. No charge past ±4 was tried, nor past ±2 in a cell that differs from the clean one only by an O atom or an added H. r²SCAN relaxed the likeliest forms, and some that were built by rule, with the charge +2, +1 or 0. In each charge that it held, it also relaxed any new form among the lowest two that another learned potential found from those forms and 32 or more distortions. That search had two rounds, whose starts and forms are counted together, repeats included. The second had more and other distortions, and handed up to twice as many forms to r²SCAN. HSE06 relaxed the lowest of them and further starts, with the charge +2, +1 or 0. Each charge's lowest state was then solved again, in every functional, with a free spin and a search for lower electronic states. A charge counts only if it stays at the defect. Its periodic images are removed by this study's own solution of Komsa and Pasquarello's model, with a Gaussian charge and a fitted dipole between layers of calculated permittivity, lined up at the far atoms. As a check, HSE06 relaxed each state again in a cell of twice the area, without that search. A layer's band edges are calculated apart, in the same functional on a k-mesh, and lined up by the potential at its inner atoms. They are the bulk material's, and lack a thin layer's confinement, though a monolayer's are those of the lone sheet. A crystal's have r²SCAN's shift from spin–orbit coupling, which nothing else has, and a glass's lie in the tails of its bands. No energy has vibrations or temperature.", "known_errors": "Against 10 measured levels of dangling bonds at Si and SiC under SiO₂, HSE06 was 0.58 eV off on average (28% of the gap). That failed our check, as it did no better between like cases than predicting no change. On Si its +1/0 levels were on average 0.31 eV too low (28%), and its 0/−1 levels 0.13 eV too high (12%). On SiC those of a C adatom over a second-layer C, which may not be the measured centre, were 2.01 eV too high (62%). On the hollow site, which was tried afterwards, its +1/0 level was 0.43 eV too low (13%), and its 0/−1 level 0.92 eV too high (28%). Against 46 measured levels of main-group defects in bulk crystals, placed in the middle of such stacks' channels, HSE06 gave a value for 43, and was 0.13 eV off on average (7% of the gap). That missed our marks, but beat predicting no change between like cases. Against 24 measured levels of transition metals placed likewise, HSE06 was 0.18 eV off on average (13% of the gap). That passed our check. Against 9 measured levels in insulators, which are less surely assigned, HSE06 gave a value for 7, and was 0.54 eV off on average (8% of the insulator's calculated gap), mostly too low. That missed our marks, but beat predicting no change between like cases. Against 36 measured valence offsets at insulators, HSE06 was 0.73 eV off on average (36% of their size), mostly too low. That missed our marks, but beat predicting no change between like cases. HSE06's isotropic hyperfine couplings were a median of 22% from 9 measured ones. That missed our marks, but beat predicting no change between like cases. This stack's HSE06 barrier for holes from 4H-SiC into amorphous SiO₂, at its (0001) face, is 0.30 eV (11%) under the median of 4 laboratories' measurements, which span 1.1 eV. This stack's HSE06 barrier for electrons from the valence edge of 4H-SiC into amorphous SiO₂, at its (0001) face, is 1.05 eV (18%) under one laboratory's measurement. A 4×4 k-mesh moved r²SCAN's formation energies of seven defects by up to 0.03 eV (about 1%) in a stack on Si that is 12 Å wide, and a Si vacancy's by 0.18 eV (about 5%) in one of 11 Å. The search for forms had one round unless the method says two, and it can miss a lower one, above all in a glass. After one round, a harder search put some charge over 0.1 eV lower in r²SCAN in 18 of 70 random defects, by 0.55 eV on average (19% of those formation energies) and up to 1.3. After two, a third round did so in 8 of 50 others, by 0.47 eV on average (23% of those formation energies) and up to 1.0. A state with fewer than two unpaired electrons had our DFT code's light search for lower electronic states, and its standard one lowered none of 180 such states. In 139 defects, VASP's r²SCAN levels on the same structures differed by 0.02 eV on average (0.8% of the first layer's HSE06 gap).", "notes": ["The defect may have further levels in its own layer's wider gap, since a charge whose orbital lies in the bands of 4H-SiC can't be kept on it here."], "conventions": "Edges, levels and orbitals count from each functional's own valence edge of 4H-SiC, where that layer comes nearest to the defect. A formation energy has the Fermi level there, and exchanges atoms with O₂ molecules. Atoms keep their numbers in the clean stack. The near atoms' places count from the defect's centre, with z across the layers. Each is at its periodic image nearest that, so a bond may cross the cell's edge. An IAO charge is an atom's charge in our DFT code's intrinsic atomic orbitals. A distortion includes any shift of whole layers against each other, which so small a cell can exaggerate.", "the_site_in_the_clean_stack_in_HSE06": {"atoms": [{"atom": "O265", "bonds_angstrom": ["Si 1.606", "Si 1.632"], "bond_angles_degrees": [122.6], "iao_charge": -0.91}], "distances_between_its_neighbours_angstrom": [2.84]}, "band_edges_eV": {"HSE06": {"4H-SiC": {"valence": 0.0, "conduction": 3.13}, "amorphous SiO₂": {"valence": -2.6, "conduction": 4.87}}, "HISS": {"4H-SiC": {"valence": 0.0, "conduction": 3.67}, "amorphous SiO₂": {"valence": -2.96, "conduction": 5.58}}, "TASK": {"4H-SiC": {"valence": 0.0, "conduction": 2.96}, "amorphous SiO₂": {"valence": -2.4, "conduction": 6.09}}, "r²SCAN": {"4H-SiC": {"valence": 0.0, "conduction": 2.6}, "amorphous SiO₂": {"valence": -2.16, "conduction": 4.2}}, "G₀W₀ from HSE06, in the bulk crystal, on HSE06's scale, with no like correction to the defect's levels": {"known_error": "G₀W₀'s edges aren't shown to be better than the hybrids'. It has no vertex terms or vibrations, its gap of Si is 1.41 eV, or 26% over the 1.12 measured at room temperature, and a start from r²SCAN made seven crystals' gaps 6 to 15% narrower.", "4H-SiC": {"valence": -0.68, "conduction": 3.01}}}, "lowest held charges as the Fermi level rises through the gap of 4H-SiC": {"HSE06": ["+2", "0"], "HISS": ["+2", "0"], "TASK": ["+2", "0"], "r²SCAN": ["+2", "0"]}, "charge_transition_levels": [{"charges": "+2/+1", "eV": {"HSE06": 1.26, "HISS": 1.49, "TASK": 0.74, "r²SCAN": 0.67}, "against 4H-SiC": {"in the gap": ["HSE06", "HISS", "TASK", "r²SCAN"]}, "in_HSE06": {"both_charges_can_be_the_lowest": false, "mass_weighted_distortion_angstrom_root_u": 5.6, "note": "The two charges differ in their bonds, so the distortion and any relaxation energy include that rebonding, which may have a barrier.", "from the edges of 4H-SiC, eV": {"over_valence": 1.26, "under_conduction": 1.87}, "from the edges of amorphous SiO₂, eV": {"over_valence": 3.86, "under_conduction": 3.61}, "eV in a cell of twice the area": 1.23}}, {"charges": "+2/0", "eV": {"HSE06": 0.67, "HISS": 0.97, "TASK": 0.16, "r²SCAN": 0.23}, "against 4H-SiC": {"in the gap": ["HSE06", "HISS", "TASK", "r²SCAN"]}, "in_HSE06": {"both_charges_can_be_the_lowest": true, "mass_weighted_distortion_angstrom_root_u": 10.6, "note": "The two charges differ in their bonds, so the distortion and any relaxation energy include that rebonding, which may have a barrier.", "from the edges of 4H-SiC, eV": {"over_valence": 0.67, "under_conduction": 2.47}, "from the edges of amorphous SiO₂, eV": {"over_valence": 3.27, "under_conduction": 4.21}, "eV in a cell of twice the area": 0.63}}, {"charges": "+1/0", "eV": {"HSE06": 0.07, "HISS": 0.46, "TASK": -0.43, "r²SCAN": -0.22}, "against 4H-SiC": {"in the gap": ["HSE06", "HISS"], "under the valence edge": ["TASK", "r²SCAN"]}, "in_HSE06": {"both_charges_can_be_the_lowest": false, "mass_weighted_distortion_angstrom_root_u": 9.1, "note": "The two charges differ in their bonds, so the distortion and any relaxation energy include that rebonding, which may have a barrier.", "from the edges of 4H-SiC, eV": {"over_valence": 0.07, "under_conduction": 3.06}, "from the edges of amorphous SiO₂, eV": {"over_valence": 2.67, "under_conduction": 4.8}, "eV in a cell of twice the area": 0.03}}], "U = E(q+1) + E(q−1) − 2E(q), in eV, by q": {"+1": {"HSE06": -1.19, "HISS": -1.03, "TASK": -1.17, "r²SCAN": -0.89}}, "charge_states": [{"charge": "+2", "formation_energy_eV": {"HSE06": 3.88, "HISS": 3.67, "r²SCAN": 4.95}, "in_HSE06": {"net_spin_moment_mu_B": 0, "atoms": [{"atom": "Si194", "bonds_angstrom": {"O261": 1.582, "O253": 1.608, "O248": 1.621, "O271": 1.805}, "bond_angles_degrees": [86.4, 105.5, 108.8, 114.7, 116.1, 119.9], "iao_charge": 1.81, "iao_charge_in_the_clean_stack": 1.81}, {"atom": "Si198", "bonds_angstrom": {"O243": 1.567, "O223": 1.606, "O233": 1.618, "O276": 1.795}, "bond_angles_degrees": [104.9, 106.5, 107.9, 108.1, 110.8, 117.8], "iao_charge": 1.81, "iao_charge_in_the_clean_stack": 1.81}], "distances_across_the_defect_angstrom": {"Si194–Si198": 4.46}, "new_bonds_angstrom": {"Si194–O271": 1.81, "Si198–O276": 1.79}, "largest_move_of_a_host_atom_angstrom": {"within 5 Å": 1.07, "beyond": 0.28}, "included_correction_for_periodic_images_eV": 0.44, "near_atoms_angstrom": {"O261": [-1.33, 0.35, -1.8], "Si194": [-0.97, 1.78, -1.22], "O243": [1.47, -1.89, 0.46], "O248": [-1.46, 2.08, 0.29], "O223": [1.72, -0.61, -1.81], "Si198": [1.38, -2.02, -1.1], "O253": [0.42, 2.39, -1.75], "O238": [1.33, -0.43, 2.65], "O233": [0.0, -2.57, -1.73], "Si214": [1.3, -1.94, 2.08], "O219": [-0.12, -2.66, 2.42], "Si166": [-1.4, 0.28, -3.48], "Si167": [1.66, -0.41, -3.45], "O225": [2.77, 1.77, 2.27], "Si216": [2.13, 0.79, 3.4], "O271": [-2.24, 2.95, -1.74], "C151": [-0.07, -0.91, -4.03], "Si191": [-2.26, 3.46, -0.07], "O276": [2.67, -3.13, -1.65]}}, "change of HSE06's formation energy in a cell of twice the area, eV": 0.07}, {"charge": "+1", "formation_energy_eV": {"HSE06": 5.14, "HISS": 5.16, "r²SCAN": 5.62}, "in_HSE06": {"net_spin_moment_mu_B": 1, "atoms": [{"atom": "Si194", "bonds_angstrom": {"O261": 1.634, "O248": 1.641, "O253": 1.666}, "bond_angles_degrees": [104.0, 107.1, 113.8], "iao_charge": 1.37, "iao_charge_in_the_clean_stack": 1.81}, {"atom": "Si198", "bonds_angstrom": {"O243": 1.569, "O223": 1.608, "O233": 1.614, "O276": 1.792}, "bond_angles_degrees": [104.7, 106.9, 107.3, 108.0, 110.8, 118.2], "iao_charge": 1.8, "iao_charge_in_the_clean_stack": 1.81}], "distances_across_the_defect_angstrom": {"Si194–Si198": 3.79}, "new_bonds_angstrom": {"Si198–O276": 1.79}, "largest_move_of_a_host_atom_angstrom": {"within 5 Å": 1.09, "beyond": 0.26}, "hirshfeld_spins": {"Si194": 0.69}, "hyperfine_couplings_MHz": [{"atom": "Si194", "isotope": "Si-29", "isotropic": -1269.6, "principal_values": [-1388.5, -1210.3, -1209.8]}, {"atom": "O248", "isotope": "O-17", "isotropic": -102.3, "principal_values": [-119.2, -94.4, -93.3]}, {"atom": "O253", "isotope": "O-17", "isotropic": -77.9, "principal_values": [-95.9, -69.3, -68.6]}, {"atom": "O261", "isotope": "O-17", "isotropic": -69.7, "principal_values": [-87.2, -61.4, -60.7]}], "localised_orbitals": [{"eV": -0.29, "spin": "up", "filling": 1.0, "share_on_the_near_atoms": 0.91, "largest_shares": {"Si194": 0.6}}, {"eV": 3.06, "spin": "down", "filling": 0.0, "share_on_the_near_atoms": 0.68, "largest_shares": {"Si194": 0.42}}], "included_correction_for_periodic_images_eV": 0.12, "near_atoms_angstrom": {"Si194": [-0.42, 1.28, -0.77], "O261": [-1.25, 0.3, -1.78], "O243": [1.5, -1.92, 0.45], "O248": [-1.59, 1.99, 0.14], "O223": [1.73, -0.63, -1.81], "Si198": [1.39, -2.03, -1.11], "O253": [0.44, 2.34, -1.71], "O238": [1.35, -0.47, 2.66], "O233": [0.0, -2.58, -1.74], "Si214": [1.32, -1.98, 2.07], "O219": [-0.11, -2.7, 2.4], "Si166": [-1.39, 0.32, -3.41], "Si167": [1.66, -0.41, -3.46], "O225": [2.78, 1.75, 2.26], "Si216": [2.14, 0.76, 3.39], "Si191": [-2.29, 3.39, -0.26], "C151": [-0.08, -0.89, -4.03], "O276": [2.68, -3.15, -1.65]}}, "change of HSE06's formation energy in a cell of twice the area, eV": 0.03, "higher_forms_without_the_electronic_search": {"r²SCAN": [{"eV_higher": 0.36, "net_spin_moment_mu_B": 1, "new_bonds_angstrom": {"Si198–O261": 1.78}}, {"eV_higher": 0.59, "net_spin_moment_mu_B": 1}]}}, {"charge": "0", "formation_energy_eV": {"HSE06": 5.21, "HISS": 5.62, "r²SCAN": 5.4}, "in_HSE06": {"net_spin_moment_mu_B": 0, "atoms": [{"atom": "Si194", "bonds_angstrom": {"O261": 1.626, "O248": 1.638, "O253": 1.68, "Si198": 2.37}, "bond_angles_degrees": [89.9, 102.0, 107.7, 108.8, 109.5, 133.8], "iao_charge": 1.32, "iao_charge_in_the_clean_stack": 1.81}, {"atom": "Si198", "bonds_angstrom": {"O243": 1.607, "O223": 1.628, "O233": 1.661, "Si194": 2.37}, "bond_angles_degrees": [93.5, 105.4, 109.4, 110.7, 111.3, 123.9], "iao_charge": 1.42, "iao_charge_in_the_clean_stack": 1.81}], "distances_across_the_defect_angstrom": {"Si194–Si198": 2.37}, "new_bonds_angstrom": {"Si194–Si198": 2.37}, "largest_move_of_a_host_atom_angstrom": {"within 5 Å": 0.39, "beyond": 0.2}, "included_correction_for_periodic_images_eV": 0.0, "near_atoms_angstrom": {"Si198": [0.54, -1.07, -0.8], "Si194": [-0.56, 1.03, -0.86], "O243": [1.19, -1.71, 0.52], "O248": [-1.51, 1.84, 0.19], "O261": [-1.64, 0.43, -1.91], "O223": [1.73, -0.59, -1.81], "O253": [0.41, 2.12, -1.7], "O233": [-0.31, -2.22, -1.64], "Si214": [1.19, -1.95, 2.12], "O238": [1.27, -0.48, 2.83], "O219": [-0.19, -2.72, 2.52], "Si166": [-1.46, 0.35, -3.52], "Si167": [1.67, -0.42, -3.44], "Si191": [-2.16, 3.29, -0.21], "O225": [2.73, 1.71, 2.3], "C151": [-0.09, -0.85, -4.03], "Si216": [2.12, 0.75, 3.46]}}, "change of HSE06's formation energy in a cell of twice the area, eV": -0.01, "higher_forms_without_the_electronic_search": {"r²SCAN": [{"eV_higher": 2.2, "net_spin_moment_mu_B": 0, "new_bonds_angstrom": {"Si198–O276": 1.83}}]}}], "to_add_to_HSE06's_formation_energies_eV": {"with O from amorphous SiO₂ that is in equilibrium with the element Si": -4.29}, "agreement_of_the_functionals": {"formation_energies_of_one_sign": "3 of 3"}, "run_times": ["r²SCAN relaxation in our DFT code, 15 runs (279 to 280 atoms): 40 to 1,329 s each on 16 vCPUs (AMD EPYC, AMD EPYC 9755, Intel Xeon).", "search of the defect's forms with the learned potential PET-MAD, 2 runs (279 atoms): 449 to 580 s each on 16 vCPUs (AMD EPYC).", "r²SCAN single point with a search for lower states in our DFT code, 5 runs (279 to 280 atoms): 90 to 854 s each on 16 vCPUs (AMD EPYC, Intel Xeon).", "r²SCAN rough single points on the proposed forms in our DFT code, 2 runs (279 atoms): 75 to 110 s each on 16 vCPUs (AMD EPYC).", "relaxations with a learned potential, and not DFT, 6 runs (279 atoms): 7 to 13 s each on one shared H100.", "HSE06 relaxation in our DFT code, 4 runs (279 to 280 atoms): 263 to 730 s each on 16 vCPUs (AMD EPYC, Intel Xeon).", "HSE06 single point with a search for lower states in our DFT code (280 atoms): 31 s on one H200.", "HSE06 single point with a search for lower states in our DFT code, 3 runs (279 atoms): 440 to 1,307 s each on 32 vCPUs (AMD EPYC, Intel Xeon).", "HISS single point with a search for lower states in our DFT code, 3 runs (279 atoms): 45 to 49 s each on one H100.", "HISS single point with a search for lower states in our DFT code (280 atoms): 70 s on one H200.", "TASK single point with a search for lower states in our DFT code, 3 runs (279 atoms): 11 to 17 s each on one H100.", "TASK single point with a search for lower states in our DFT code (280 atoms): 89 s on 16 vCPUs (AMD EPYC).", "HSE06 single point with a search for lower states in our DFT code, 2 runs (279 atoms): 74 to 83 s each on one H100.", "HSE06 relaxation in our DFT code (560 atoms): 70 s on one H200.", "HSE06 relaxation in our DFT code, 3 runs (559 atoms): 33 to 76 s each on one H100."]}